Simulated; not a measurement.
{"formula": "K2TeS3", "space_group": "P2_1/c", "property": "orbital make-up of the electronic states", "method": {"name": "r²SCAN+rVV10, with Löwdin's projections of the states", "program": "our DFT code", "known_error": "In our tests on 61 crystals, our DFT code and VASP agreed within 0.05 eV on a centre and 1 point on a share nine times in ten, but another choice of orbitals often changes a share by 10 to 60% of itself, and typically moves a centre by 0.1 eV, or by 0.3 for an early metal's d and 0.7 for a metal's p."}, "notes": ["Our DFT code projects the states on free atoms' orbitals, made orthogonal by Löwdin's method, and our own script averages over energy, so counts and shares are approximate.", "A shell's centre is the mean energy of the middle 80% of its filled states, over all its element's atoms, and its marks are the means around their 10% and 90% points. Its count includes its share of the bonds, so a formally empty shell has one too.", "Energies are from the valence-band top, and states are counted down to −17 eV. A shell may have gaps between its marks, so its centre is a mean and needn't be a level. Weight in a distant band can pull a mark far out, and the centre too.", "The shares of the highest filled and the lowest empty state are means over any states that are degenerate with them. Those within 0.3 eV can differ, since a flatter band nearby can outweigh that state.", "The rest of the states lies in shells that aren't named, such as most elements' outer s, or in no orbital, as between the atoms. Most metals' empty p shells aren't projected on, so their neighbours' counts and shares take in part of that weight.", "These states are calculated without spin–orbit coupling, which would split Te 5p.", "The remaining notes are on the crystal's structure and ground state.", "The gap in r²SCAN+rVV10 is typically 20 to 30% too narrow, by our tests."], "values": {"filled_shells": {"K 3p": {"electrons_per_atom": 6.0, "centre_eV": -12.36, "lower_mark_eV": -12.6, "upper_mark_eV": -12.0}, "Te 5s": {"electrons_per_atom": 1.8, "centre_eV": -11.36, "lower_mark_eV": -14.1, "upper_mark_eV": -5.2}, "Te 5p": {"electrons_per_atom": 3.2, "centre_eV": null, "lower_mark_eV": null, "upper_mark_eV": -2.2}, "S 3p": {"electrons_per_atom": 4.9, "centre_eV": -1.21, "lower_mark_eV": -4.1, "upper_mark_eV": -0.2}}, "shares_within_0.3_eV_of_the_valence_band_top_percent": {"S 3p": 91, "Te 5p": 4, "Te 5s": 3, "the rest": 3}, "shares_within_0.3_eV_of_the_conduction_band_bottom_percent": {"S 3p": 44, "Te 5p": 32, "Te 5s": 8, "the rest": 16}, "shares_of_the_highest_filled_state_percent": {"S 3p": 87, "Te 5p": 6, "Te 5s": 5, "the rest": 2}, "shares_of_the_lowest_empty_state_percent": {"S 3p": 44, "Te 5p": 32, "Te 5s": 8, "the rest": 16}}, "structure": {"cell": {"a": 6.31, "b": 8.932, "c": 14.576, "beta": 115.59}, "sites": [["K", "4e", 0.0088, 0.1064, 0.2468], ["K", "4e", 0.3367, 0.6306, 0.584], ["Te", "4e", 0.285, 0.1741, 0.5795], ["S", "4e", 0.0762, 0.6351, 0.913], ["S", "4e", 0.1849, 0.1646, 0.9379], ["S", "4e", 0.4793, 0.1612, 0.2184]], "relaxed_in": "r²SCAN+rVV10", "starting_structure": "a measured one from the Crystallography Open Database"}, "ground_state": {"method": "r²SCAN+rVV10", "program": "our DFT code", "energy_above_hull_meV_per_atom": 0, "magnetic_order": "none"}, "notes_on_the_results": {"notes": ["Part of Te 5p lies far down, among the s bands, which pull its lower mark down to −11.4 eV, and can pull its centre too, which comes out at −4.32 eV, so neither is given as a value.", "The highest energy at which K 3p holds most of the states is −12.13 eV, and the next band begins 0.55 eV above that."]}, "run_times": {"this_property": ["Our DFT code, r²SCAN+rVV10 single point with density of states (24 atoms, 36 k-points, 315-point k-mesh for the density of states): 71 s on 16 vCPUs (AMD EPYC)."]}}